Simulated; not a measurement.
{"formula": "CaZnOS", "space_group": "P6_3mc", "property": "relaxed structure and ground state", "method": {"name": "vdW-DF-cx", "program": "VASP 6.6.1", "in_general": "The crystal is relaxed with density functional theory in VASP, a plane-wave PAW code, using vdW-DF-cx, a nonlocal van der Waals functional, with spin. DFT starts from a learned potential's guess (PET-MAD or PET-OMat) where that lies near the starting structure, and from the starting structure too where the guess goes far. A few collinear magnetic orders are tried wherever a moment survives, and the relaxation keeps the starting symmetry unless such an order lowers it. All this is at 0 K, for perfectly ordered crystals, without zero-point energy, spin–orbit coupling or a Hubbard U. VASP gives the energies, forces and stresses, and our own optimiser moves the atoms and the cell, with the stress corrected for the finite cutoff."}, "structure": {"cell": {"a": 3.737, "c": 11.277}, "sites": [["Ca", "2b", "1/3", "2/3", 0], ["Zn", "2a", 0, 0, 0.2295], ["O", "2a", 0, 0, 0.0609], ["S", "2b", "1/3", "2/3", 0.3126]], "relaxed_in": "vdW-DF-cx", "starting_structure": "a calculated one from the Materials Project", "before_relaxation": {"space_group": "P6_3mc", "cell": {"a": 3.779, "c": 11.515}, "sites": [["Ca", "2b", "1/3", "2/3", 0], ["Zn", "2a", 0, 0, 0.2287], ["O", "2a", 0, 0, 0.0609], ["S", "2b", "1/3", "2/3", 0.3107]]}}, "values": {"volume_Å3_per_atom": 17.05, "density_g_per_cm3": 3.74, "formation_energy_eV_per_atom": -1.969, "band_gap_eV": 2.81, "least_direct_gap_eV": 2.81, "magnetic_order": "none"}, "notes_on_the_results": {"notes": ["Relaxed CaZnOS: space group P6_3mc, 8 atoms in the primitive cell, 17.05 Å³ per atom, 3.74 g/cm³", "Neighbours: Ca has 3 O at 2.26 Å and 3 S at 3.02 Å [CaO₃S₃ octahedron, angles 76 to 111°; 1 more S at 3.53 Å]. Zn has 1 O at 1.90 Å and 3 S at 2.35 Å [ZnOS₃ tetrahedron, angles 105 to 113°]. O has 1 Zn at 1.90 Å and 3 Ca at 2.26 Å. S has 3 Zn at 2.35 Å and 3 Ca at 3.02 Å. The shortest Ca–Zn distance is 3.37 Å, Ca–Ca 3.74 Å and Zn–Zn 3.74 Å.", "Formation energy: −1.969 eV per atom, from fcc Ca (space group Fm-3m), hcp Zn (space group P6_3/mmc), O₂ molecules and orthorhombic S₈ (space group Fddd).", "Magnetism: no moments survive from a start with parallel spins.", "Band gap (vdW-DF-cx): 2.81 eV, direct, at Γ."]}, "run_times": {"this_calculation": ["VASP, vdW-DF-cx single point, 2 runs (8 atoms): 33 s (50 k-points, spin-polarised, light settings) and 36 s (192 k-points) on 16 vCPUs (AMD EPYC).", "The learned potential PET-OMat, finite-difference Hessian to precondition DFT's relaxation (8 atoms): 8 s on 4 vCPUs (Intel Xeon).", "VASP, vdW-DF-cx relaxation (8 atoms, 50 k-points, 3 steps): 60 s on 16 vCPUs (AMD EPYC).", "VASP, vdW-DF-cx single point with band energies (8 atoms, 72 k-points, bands at 66 k-points): 2.5 min on 16 vCPUs (AMD EPYC).", "Together these used 74 vCPU-minutes."]}}